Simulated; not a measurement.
{"formula": "Ba2PdScO6", "space_group": "Fm-3m", "property": "magnetic ordering temperature, exchange couplings and magnons", "method": {"name": "r²SCAN linear response, with a classical Monte Carlo", "program": "The DFT code and UppASD 6.0.2"}, "notes": ["These values belong to the calculated collinear order, which may well not be the real one, and another order would have others.", "The spins are turned slightly, with all the electrons free to relax, and the energy is mapped on E = −Σ J e·e over pairs of unit vectors, so a positive J favours parallel spins.", "The Curie–Weiss temperature is much rougher than an ordering temperature, and can have the wrong sign where couplings compete.", "A coupling's neighbours are the number of such pairs that an atom of its first site has, on average.", "The remaining notes are on the crystal's structure and ground state.", "Without a U, r²SCAN can turn an insulating oxide or halide with moments into a metal.", "r²SCAN can give a metal moments that are too large, or that the real one lacks, and can choose the wrong order."], "caution": "Some of these results are doubtful; see the notes after them.", "structure": {"cell": {"a": 8.144}, "sites": [["Ba", "8c", 0.25, 0.25, 0.25], ["Pd", "4a", 0, 0, 0], ["Sc", "4b", 0.5, 0.5, 0.5], ["O", "24e", 0.2438, 0, 0]], "relaxed_in": "r²SCAN", "starting_structure": "a calculated one from the Alexandria database"}, "values": {"curie_temperature_K": 164, "mean_field_temperature_K": 200, "curie_weiss_temperature_K": 200, "model_keeps_the_order": true, "magnon_bandwidth_meV": 133, "spin_wave_stiffness_meV_Å2": 633, "exchange_stiffness_pJ_per_m": 1.9, "mean_spins_with_what_they_induce_μB": {"Pd": 1.0}, "chief_couplings": [{"pair": "Pd–Pd", "distance_Å": 5.76, "neighbours": 12, "J_meV": 3.93}, {"pair": "Pd–Pd", "distance_Å": 8.14, "neighbours": 6, "J_meV": 0.71}, {"pair": "Pd–Pd", "distance_Å": 11.52, "neighbours": 12, "J_meV": 0.09}]}, "ground_state": {"method": "r²SCAN", "program": "dft", "energy_above_hull_meV_per_atom": 8, "magnetic_order": "ferromagnetic"}, "notes_on_the_results": {"notes": ["An oxide or a halide without a gap is often a false metal, whose couplings can be far from the real crystal's.", "In this calculation it is a metal. The moment on O (0.11 μB) counts as induced, and not as a spin. Induced moments are by Hirshfeld's partitioning.", "All of one atom's couplings add up to: Pd +51.7 meV. The model fades them out between 12 and 24 Å, and each sum is of the faded ones, though the chief couplings are given whole.", "In the model this order is stable against every small turn, so no spiral, canting or other order lies lower.", "Moments this small change their size as they turn, which the model leaves out, so the temperatures may be wrong by a factor of two or more.", "The magnons are from linear spin-wave theory without anisotropy. The higher magnons would be broadened by the electrons' spin flips. The model holds these small moments at a fixed size, so its magnons may be far off.", "The response is on a k-mesh of 729 points, with a smearing of 0.1 eV.", "A metal's distant couplings converge slowly. In our test on 142 metals of up to 16 atoms, by the force theorem, a k-mesh 1.5 times as fine, with the couplings faded out by 36 Å, changed the mean-field temperature by a median 1%. It changed those stiffnesses and magnon speeds that we would give as values by a median 3%, and one in ten by over 14%, and it reversed the order's stability against small turns in 9 of the metals.", "The remaining notes are on the crystal's structure and ground state.", "The Pd ions lie on a symmetry axis and, by a rough count from the net moment, may have their d level partly filled. Uniform strains that split it led to no clearly lower state, but no run started from a Jahn–Teller distortion that alternates from ion to ion. So r²SCAN could have missed a gap that needs such a distortion, or an order of the orbitals or charges."]}, "run_times": {"this_property": ["r²SCAN single point with exchange couplings (10 atoms, 9×9×9 k-mesh, spin-polarised): 7.5 min on 4 vCPUs (Intel Xeon).", "UppASD, classical Heisenberg Monte Carlo temperature scan with the model's ground state and spin waves (1 spin and 214 couplings per cell, supercells of some thousands of spins): 4.2 min on 2 vCPUs (AMD EPYC).", "Together these used 39 vCPU-minutes."]}}